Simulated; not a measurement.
{"series": "Pd in conducting nitrides, on a metal's site", "what_changes": "the host", "about": "These values are gathered from the members' own records, and the series may have further members that aren't given here. A pair of members is compared in the methods that have both. The methods disagree on it if two put it in opposite orders, each by more than any stated margin, and it's otherwise too close to tell if one is within that margin. Signs are counted likewise. A percentage is null where the mean size is within the margin. Agreement between methods doesn't show that they're right.", "quantities": [{"quantity": "the solution energy from the guest's element, with the replaced atom going to its own pure element, in eV", "methods_and_checks": ["Calculated in the DFT code at 0 K, at r²SCAN's structures, which began from a learned potential's search. The other methods are single points. These solution energies haven't been checked against measurements."], "members": [{"member": "TiN (Ti site)", "r²SCAN": 6.18, "PBEsol": 6.35, "RPBE": 5.81, "optB86b-vdW": 6.24}, {"member": "Ti₂AlN (Al site)", "r²SCAN": 0.09, "PBEsol": -0.02, "RPBE": -0.02, "optB86b-vdW": 0.03}, {"member": "Ti₂AlN (Ti site)", "r²SCAN": 2.08, "PBEsol": 2.18, "RPBE": 1.88, "optB86b-vdW": 2.1}, {"member": "Ti₂N (Ti site)", "r²SCAN": 2.85, "PBEsol": 2.78, "RPBE": 2.62, "optB86b-vdW": 2.74}, {"member": "ordered TiAlN₂ (Al site)", "r²SCAN": 4.72, "PBEsol": 4.78, "RPBE": 4.38, "optB86b-vdW": 4.74}, {"member": "ordered TiAlN₂ (Ti site)", "r²SCAN": 6.14, "PBEsol": 6.13, "RPBE": 5.75, "optB86b-vdW": 6.09}, {"member": "ordered Ti₂CN (Ti site)", "r²SCAN": 6.17, "PBEsol": 6.1, "RPBE": 5.8, "optB86b-vdW": 6.07}, {"member": "V₂N (V site)", "r²SCAN": 3.02, "RPBE": 2.81, "optB86b-vdW": 2.92}, {"member": "hexagonal VN (V site)", "r²SCAN": 5.67, "PBEsol": 5.4, "RPBE": 5.18, "optB86b-vdW": 5.41}, {"member": "ZrN (Zr site)", "r²SCAN": 4.26, "PBEsol": 4.8, "RPBE": 4.16, "optB86b-vdW": 4.61}, {"member": "Nb₂N (Nb site)", "r²SCAN": 2.34, "PBEsol": 2.4, "RPBE": 2.2, "optB86b-vdW": 2.32}, {"member": "Nb₄N₃ (Nb site)", "r²SCAN": 2.47, "PBEsol": 2.85, "RPBE": 2.38, "optB86b-vdW": 2.66}, {"member": "hexagonal NbN (Nb site)", "r²SCAN": 4.08, "PBEsol": 3.85, "RPBE": 3.66, "optB86b-vdW": 3.88}, {"member": "orthorhombic MoN (Mo site)", "note": "Its own record lists a doubt.", "r²SCAN": 2.99, "PBEsol": 2.94, "RPBE": 2.73, "optB86b-vdW": 2.93}, {"member": "tetragonal Mo₂N (Mo site)", "note": "Its own record lists a doubt.", "r²SCAN": 0.59, "PBEsol": 0.86, "RPBE": 0.57, "optB86b-vdW": 0.75}, {"member": "HfN (Hf site)", "r²SCAN": 3.54, "PBEsol": 4.17, "RPBE": 3.39, "optB86b-vdW": 3.93}, {"member": "Ta₅N₆ (Ta site)", "note": "Its own record lists a doubt.", "r²SCAN": 3.17, "PBEsol": 3.77, "RPBE": 3.11, "optB86b-vdW": 3.56}, {"member": "ordered Ta₄N₃ (Ta site)", "note": "Its own record lists a doubt.", "r²SCAN": 1.64, "PBEsol": 2.13, "RPBE": 1.57, "optB86b-vdW": 1.9}, {"member": "ordered TiTaN₂ (Ta site)", "r²SCAN": 3.08, "PBEsol": 3.97, "RPBE": 3.2, "optB86b-vdW": 3.68}, {"member": "ordered TiTaN₂ (Ti site)", "r²SCAN": 4.7, "PBEsol": 5.36, "RPBE": 4.65, "optB86b-vdW": 5.14}, {"member": "ε-TaN (Ta site)", "note": "Its own record lists a doubt.", "r²SCAN": 3.88, "PBEsol": 3.63, "RPBE": 3.45, "optB86b-vdW": 3.65}, {"member": "θ-TaN (Ta site)", "r²SCAN": 4.18, "PBEsol": 3.92, "RPBE": 3.69, "optB86b-vdW": 3.93}, {"member": "NbO-type WN (W site)", "r²SCAN": 3.36, "PBEsol": 3.32, "RPBE": 3.2, "optB86b-vdW": 3.3}, {"member": "tetragonal W₂N (W site)", "note": "Its own record lists a doubt.", "r²SCAN": 0.38, "PBEsol": 0.47, "RPBE": 0.23, "optB86b-vdW": 0.42}]}, {"quantity": "the migration barrier of the guest and a vacancy as a pair, along the easiest direction, in eV"}, {"quantity": "the activation energy at a fixed concentration of vacancies, in eV"}, {"quantity": "the binding energy of the lowest pair of the guest and a vacancy, positive where they attract, in eV"}]}